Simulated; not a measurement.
{"formula": "Ta5VFe4", "space_group": "P4/mmm", "property": "optical response and colour of a metal", "method": {"name": "r²SCAN", "program": "dft", "known_error": "In our tests on 21 metals, its reflectance near 633 nm missed the measured one by 4 percentage points in the median, but by 19 to 28 in copper, TiN and AuAl₂, and in an earlier test by 38 in VN."}, "notes": ["The spectrum is that of independent particles, without local fields or spin–orbit coupling. The free electrons' damping isn't calculated, but taken as 0.1 eV. The transitions between bands are smeared by 0.1 eV, and their lifetimes, which would smooth peaks and dips, are left out.", "A reflectance is a flat surface's at normal incidence, and the colour is that of its mirror reflection in daylight. They and ε are means over polarisations. The film is free-standing and has that mean ε, and the sunlight is AM1.5G. The sphere is far smaller than the wavelength, and a value for a range is a mean over photon energy.", "These are the figures of the magnetic order that is given, and can change much with that order. The plasma energy and colour can be far off if the moments are false.", "The lowest plasmon is taken as the first energy at which ε₁ rises through zero with an ε₂ under 2, or under 5 if that zero is sharp. The strongest peak of energy loss can lie far higher. Over 8 eV ε₁ often grazes zero, so the plasmon can be many eV wide, and another zero could have counted. Its energy hasn't been tested against measurement.", "The remaining notes are on the crystal's structure and ground state.", "r²SCAN puts the magnetic metals Cr, Fe and Co too low in energy beside many of their compounds, so one that has been made can seem unstable, most of all where that element is among its competing phases.", "r²SCAN can give a metal moments that are too large, or that the real one lacks, and can choose the wrong order."], "caution": "The crystal's structure or ground state is in some doubt; see the notes after the results.", "structure": {"cell": {"a": 3.071, "c": 15.525}, "sites": [["Ta", "1a", 0, 0, 0], ["Ta", "2g", 0, 0, 0.1971], ["Ta", "2g", 0, 0, 0.3943], ["V", "1d", 0.5, 0.5, 0.5], ["Fe", "2h", 0.5, 0.5, 0.0991], ["Fe", "2h", 0.5, 0.5, 0.2948]], "relaxed_in": "r²SCAN", "starting_structure": "a calculated one from the Alexandria database"}, "values": {"unscreened_plasma_energy_of_free_electrons_eV": 3.94, "least_unscreened_plasma_energy_over_polarisations_eV": 2.73, "polarisation_of_plasmon_and_onset": "across c", "lowest_plasmon_eV": 21.26, "interband_onset_eV": null, "reflectance_percent": {"450 nm": 55, "550 nm": 54, "633 nm": 57, "650 nm": 57}, "permittivity_at_633_nm": {"ε1": 2.7, "ε2": 26}, "interband_ε2": {"0.5 eV": 84, "0.75 eV": 52, "1 eV": 40, "1.25 eV": 33, "1.5 eV": 28, "2 eV": 25, "3 eV": 20, "5 eV": 15}, "colour_CIELAB": {"L*": 79, "a*": 2, "b*": 0, "C*": 2}, "sunlight_absorbed_by_an_opaque_piece_percent": 41, "daylight_through_a_10_nm_film_percent": 18, "width_of_hyperbolic_range_eV": 0.0, "absorption_of_a_small_sphere_in_water_um2_per_um3": {"400 to 700 nm": 11, "700 to 1350 nm": 4.4}, "mean_interband_ε2_from_800_to_2500_nm": 44}, "ground_state": {"method": "r²SCAN", "program": "dft", "energy_above_hull_meV_per_atom": 61, "magnetic_order": "ferrimagnetic", "kind_of_order_is_decided_in_this_method": false}, "notes_on_the_results": {"notes": ["The free electrons' plasma energy is 3.94 eV (4.4 across c and 2.7 along c). The plasmon is given for light polarised across c, where the crystal conducts best. That polarisation's ε₁ first rises through zero at 1.29 eV, but with an ε₂ of 34 that is too damped to count as a plasmon. The lowest zero that is sharp, or has little loss, is the plasmon at 21.26 eV.", "For light polarised across c, the ε₂ of the transitions between bands is already over 1 at 0.3 eV, the lowest energy that is looked at, so no onset is given. A clear window, in which it stays under 1 just above the plasmon, is looked for only where the plasmon lies under 5 eV.", "The absorption of a small sphere of it in water has no strong, clear peak between 0.5 and 5 eV, but rises to 36 μm² per μm³ by 5 eV. The sphere's plasmon needs ε₁ near −3.5 and a small ε₂.", "From 2.99 eV to 3.52 eV, ε₁ is negative for one polarisation and positive for another, and that is the widest of several such stretches. But to count as hyperbolic it has to be larger in size than ε₂ in both, and no such range is 0.05 eV wide. Within that stretch it comes nearest at 3.36 eV, where ε is 0.84 + 18i across c and −0.70 + 18i along c.", "The remaining notes are on the crystal's structure and ground state.", "The magnetic order is undecided, since the lowest states are too close to rank with confidence."]}, "run_times": {"this_property": ["r²SCAN single point with independent-particle optics (10 atoms, 576 k-points, 288-point k-mesh for the optics, 172 bands, k·p interpolation between the k-points, spin-polarised): 4.9 min on 4 vCPUs (AMD EPYC)."]}}